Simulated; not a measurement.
{"material": "amorphous SiO₂/largely crystalline HfO₂ with an oxide layer of 75% Po and 25% In", "family": "dipole layers between amorphous silica and largely crystalline hafnia", "design": {"dopant": "Po", "codopant": "In", "share": 25}, "added_cations_1e14_per_cm2": {"In": 1.81, "Po": 5.44}, "method": "Learned potentials made this structure. NEP89 quenched the two films, and PET-MAD relaxed them, and then, with every mass set to 25 u, melted the middle of the stack at 5000 K, held it at 3200 K for 4.5 ps, cooled it to 1400 K in 9 ps and then to 100 K, and relaxed it. r²SCAN at 500 eV (PAW, Γ point, dipole correction) then relaxed it for up to 12 steps, towards 0.12 eV/Å. Atoms tagged 0 stayed where the potentials put them, and those tagged 2 moved as one body. The undoped stacks' and crystalline oxides' values were calculated beforehand in the DFT code, with the same PAW files. A threshold shift is the vacuum step of a blank, which is the same stack with a layer of HfO₂, less this stack's.", "check_against_measurements": "This method missed its check: for six elements, differences between mean shifts were 0.32 V off, where 0.25 was allowed and predicting no change gives 0.44. That supports a large change's direction, and not its size. The other quantities are unchecked. No measured shift was compared for In. No measured shift was compared for Po.", "limits": "There is no silicon channel, gate metal or fixed charge, and the layer was put at the interface by hand. The potentials have no explicit long-range electrostatics. PET-MAD's energies favour large dipoles more than r²SCAN's do, so it probably exaggerates differences between layers. The slab's free faces can set its gap. The melt's height is fixed by an assumed volume for each oxide, which the added thickness mostly repeats.", "note": "This is one small glass. Its step scatters from glass to glass by 0.6 to 1.2 V, depending on the layer, so only the mean of many is a prediction. A state's shares are as the DFT code divides it among the atoms, and another division would give other shares.", "zero_of_the_shifts": "The blank only adds HfO₂ to HfO₂, which should shift nothing, yet its vacuum step lies 0.26 ± 0.05 V from that of the stack with no layer, for an unknown cause. So the zero of these shifts is unsure by about that much, and those from the blank were mostly more negative than the measured ones.", "threshold_shift_of_all_cells_V": {"mean": -0.716, "standard_error": 0.068, "cells": 125, "mean_from_the_stack_with_no_layer": -0.455}, "r2SCAN": {"vacuum_step_hafnia_less_silica_eV": -0.863, "slab_gap_eV": 2.988, "highest_filled_state_shares": {"O": 0.95, "Si": 0.0, "Hf": 0.04, "In": 0.01, "Po": 0.0}, "lowest_empty_state_shares": {"O": 0.48, "Si": 0.0, "Hf": 0.06, "In": 0.01, "Po": 0.45}, "threshold_shift_V": -0.153, "largest_force_left_eV_per_angstrom": 0.116, "dopants": {"In": {"effective_coordination_number": 5.7, "oxygen_bond_angstrom": 2.177, "share_of_its_oxygens_on_Si": 0.33, "share_of_its_oxygens_on_Hf": 0.83}, "Po": {"effective_coordination_number": 4.21, "oxygen_bond_angstrom": 2.121, "share_of_its_oxygens_on_Si": 0.45, "share_of_its_oxygens_on_Hf": 0.55}}, "Si_O_Si_bridges": 40, "oxygens_on_one_Si": 16, "O_O_bonds": 0}, "structure_from_the_learned_potentials": {"cell_angstrom": [10.5, 10.5, 29.0], "elements": "O Si O O O Si Si Si Si O O Si O O O O Si O O O O O O Si O Si O O O O O Si O O O O Si O O Si O O Si O Si Si O O O Si Si Si Si O Si Si O Si O O O Si Si O O O O O O O O O O Hf O O O Hf Hf Hf O O O Hf O O O O Hf Hf Hf Hf O Hf Hf O O O O O Hf Hf O O O Hf Hf Hf O O O O O O O Hf O O O O O O O Hf O O Hf Hf Hf O O Hf O O O O Hf O O O O O O Hf In O O O Po O O O O Po O O O O Po O O O O Po Po In Po", "tags": "10011101111111000001100011010111011110101011100001010001110100000111000122221112212121111111212211222121222122221112111221121212211122112211221211111111111111111111111", "positions_angstrom": [[8.04, 4.365, 13.9], [4.524, 10.298, 5.704], [1.972, 4.996, 6.25], [3.173, 0.049, 9.548], [3.445, 3.406, 13.095], [0.818, 2.633, 11.146], [3.104, 3.962, 6.82], [3.46, 8.796, 12.748], [5.942, 8.582, 10.847], [1.01, 9.176, 9.568], [2.625, 4.658, 17.477], [1.915, 10.164, 10.47], [5.675, 7.079, 10.335], [5.896, 5.732, 12.685], [4.598, 0.019, 7.342], [3.506, 0.895, 5.041], [0.924, 6.164, 6.716], [7.426, 4.479, 6.097], [9.435, 8.549, 8.414], [4.942, 8.86, 12.11], [4.272, 1.117, 12.549], [1.912, 10.171, 6.646], [0.801, 6.593, 8.285], [9.848, 1.529, 6.048], [4.287, 7.031, 16.38], [6.457, 4.437, 13.566], [3.828, 8.836, 5.48], [8.138, 0.991, 12.0], [4.62, 3.964, 6.153], [5.988, 3.162, 12.67], [4.057, 5.234, 10.755], [0.154, 7.828, 9.205], [3.237, 8.404, 7.999], [0.678, 3.256, 12.649], [0.216, 6.58, 13.324], [2.2, 5.213, 14.99], [4.553, 2.627, 12.107], [7.57, 10.186, 7.298], [9.826, 2.544, 10.534], [2.565, 8.672, 6.524], [8.056, 7.093, 14.45], [9.697, 3.078, 6.455], [8.553, 10.488, 13.236], [7.445, 8.72, 11.358], [0.22, 8.75, 16.818], [2.15, 1.126, 5.924], [9.974, 0.565, 7.362], [9.91, 5.659, 6.332], [6.497, 2.114, 6.684], [3.36, 4.034, 9.865], [7.138, 0.727, 6.114], [8.541, 1.537, 10.535], [8.919, 4.444, 6.803], [8.658, 4.427, 8.422], [4.135, 9.626, 8.627], [7.347, 3.985, 9.297], [5.462, 9.39, 9.521], [5.615, 5.683, 11.074], [6.092, 4.233, 8.3], [1.341, 1.073, 11.076], [2.488, 2.455, 6.82], [8.942, 10.105, 8.18], [6.124, 3.7, 6.756], [1.508, 7.546, 6.042], [8.492, 1.073, 5.269], [6.946, 4.883, 10.569], [8.789, 0.233, 9.641], [10.217, 7.11, 10.575], [3.309, 4.565, 8.286], [6.03, 0.002, 5.168], [0.724, 1.404, 5.191], [4.295, 2.818, 10.484], [3.609, 2.616, 22.141], [5.359, 3.733, 22.422], [0.113, 5.143, 21.94], [5.353, 5.104, 23.891], [1.81, 9.078, 20.367], [7.171, 5.055, 19.801], [8.57, 7.79, 18.664], [7.112, 1.15, 23.532], [7.11, 10.393, 21.95], [4.839, 3.586, 17.664], [1.858, 10.353, 23.904], [5.359, 7.825, 18.139], [7.107, 7.867, 22.133], [7.214, 1.707, 18.844], [1.92, 4.072, 20.314], [1.9, 0.997, 19.599], [10.114, 0.857, 16.176], [3.648, 4.578, 19.321], [0.299, 10.338, 19.771], [0.881, 5.542, 16.875], [3.598, 5.144, 21.941], [8.122, 5.592, 15.949], [8.863, 3.731, 22.425], [8.856, 5.106, 23.892], [6.76, 6.911, 19.287], [1.181, 7.561, 16.261], [8.865, 10.354, 23.902], [5.36, 10.354, 23.905], [5.357, 8.984, 22.432], [3.394, 10.247, 19.812], [3.606, 10.392, 21.948], [10.459, 4.064, 18.11], [0.112, 2.616, 22.143], [3.603, 6.395, 23.526], [1.86, 3.734, 22.429], [0.176, 5.099, 19.839], [0.111, 10.394, 21.944], [0.106, 7.868, 22.136], [5.363, 2.296, 23.952], [1.852, 7.547, 23.956], [7.631, 4.551, 17.815], [5.308, 9.444, 16.367], [7.285, 9.989, 14.14], [3.611, 1.147, 23.532], [7.082, 9.22, 18.304], [8.813, 3.764, 20.231], [9.95, 4.832, 15.557], [1.862, 2.296, 23.959], [5.358, 7.544, 23.954], [6.828, 7.211, 16.65], [0.925, 2.159, 15.393], [7.105, 6.397, 23.521], [5.446, 4.026, 20.263], [7.102, 5.142, 21.936], [6.941, 10.45, 19.804], [8.858, 8.984, 22.428], [0.112, 1.145, 23.532], [9.454, 0.985, 14.156], [5.32, 9.289, 20.292], [8.857, 2.842, 18.229], [7.114, 2.618, 22.138], [8.853, 7.546, 23.953], [10.419, 8.781, 18.436], [9.012, 6.346, 19.977], [1.856, 8.984, 22.429], [3.605, 7.867, 22.142], [3.569, 8.954, 18.235], [8.721, 2.373, 16.299], [1.856, 5.104, 23.902], [8.861, 2.297, 23.959], [8.766, 9.457, 20.257], [0.106, 6.398, 23.526], [4.068, 4.91, 16.03], [9.921, 1.071, 18.311], [9.432, 9.398, 16.103], [9.375, 6.718, 17.135], [1.954, 5.62, 13.024], [3.362, 9.754, 14.063], [3.886, 1.773, 15.696], [1.091, 6.335, 18.736], [4.791, 0.908, 18.799], [9.006, 7.371, 12.274], [5.916, 4.704, 15.097], [2.319, 9.233, 11.72], [9.569, 9.249, 12.82], [4.303, 6.333, 19.012], [3.174, 8.825, 16.16], [1.248, 10.073, 16.655], [7.415, 2.454, 9.813], [3.214, 7.284, 13.298], [1.825, 3.643, 10.31], [6.351, 8.269, 14.84], [5.544, 1.775, 17.154], [9.797, 3.16, 14.292], [2.746, 1.518, 14.065]]}, "structure_after_r2SCAN": {"cell_angstrom": [10.5, 10.5, 29.0], "elements": "O Si O O O Si Si Si Si O O Si O O O O Si O O O O O O Si O Si O O O O O Si O O O O Si O O Si O O Si O Si Si O O O Si Si Si Si O Si Si O Si O O O Si Si O O O O O O O O O O Hf O O O Hf Hf Hf O O O Hf O O O O Hf Hf Hf Hf O Hf Hf O O O O O Hf Hf O O O Hf Hf Hf O O O O O O O Hf O O O O O O O Hf O O Hf Hf Hf O O Hf O O O O Hf O O O O O O Hf In O O O Po O O O O Po O O O O Po O O O O Po Po In Po", "tags": "10011101111111000001100011010111011110101011100001010001110100000111000122221112212121111111212211222121222122221112111221121212211122112211221211111111111111111111111", "positions_angstrom": [[8.101, 4.278, 13.661], [4.524, 10.298, 5.704], [1.972, 4.996, 6.25], [3.17, 0.056, 9.534], [3.453, 3.429, 12.876], [0.806, 2.627, 11.111], [3.104, 3.962, 6.82], [3.374, 8.895, 12.78], [5.864, 8.577, 10.888], [1.007, 9.198, 9.512], [2.661, 4.431, 17.366], [1.899, 10.17, 10.432], [5.534, 7.091, 10.363], [5.873, 5.673, 12.662], [4.598, 0.019, 7.342], [3.506, 0.895, 5.041], [0.924, 6.164, 6.716], [7.426, 4.479, 6.097], [9.435, 8.549, 8.414], [4.86, 8.871, 12.15], [4.24, 1.081, 12.432], [1.912, 10.171, 6.646], [0.801, 6.593, 8.285], [9.848, 1.529, 6.048], [4.267, 6.722, 16.256], [6.501, 4.333, 13.441], [3.828, 8.836, 5.48], [8.101, 0.941, 11.967], [4.62, 3.964, 6.153], [5.999, 3.102, 12.506], [4.051, 5.171, 10.74], [0.163, 7.831, 9.197], [3.237, 8.404, 7.999], [0.698, 3.241, 12.615], [0.224, 6.529, 13.29], [2.228, 5.054, 14.856], [4.552, 2.568, 11.965], [7.57, 10.186, 7.298], [9.799, 2.544, 10.535], [2.565, 8.672, 6.524], [8.099, 6.988, 14.297], [9.697, 3.078, 6.455], [8.558, 10.384, 13.147], [7.35, 8.627, 11.447], [0.18, 8.524, 16.639], [2.15, 1.126, 5.924], [9.974, 0.565, 7.362], [9.91, 5.659, 6.332], [6.497, 2.114, 6.684], [3.354, 3.996, 9.829], [7.138, 0.727, 6.114], [8.514, 1.537, 10.527], [8.919, 4.444, 6.803], [8.658, 4.427, 8.422], [4.135, 9.626, 8.627], [7.346, 3.999, 9.291], [5.445, 9.397, 9.547], [5.587, 5.672, 11.05], [6.092, 4.233, 8.3], [1.319, 1.072, 11.035], [2.488, 2.455, 6.82], [8.942, 10.105, 8.18], [6.124, 3.7, 6.756], [1.508, 7.546, 6.042], [8.492, 1.073, 5.269], [6.963, 4.958, 10.528], [8.772, 0.236, 9.635], [10.293, 7.107, 10.571], [3.309, 4.565, 8.286], [6.03, 0.002, 5.168], [0.724, 1.404, 5.191], [4.307, 2.763, 10.338], [3.586, 2.427, 21.971], [5.336, 3.544, 22.252], [0.09, 4.954, 21.77], [5.33, 4.914, 23.721], [1.786, 8.88, 20.187], [7.162, 4.887, 19.639], [8.545, 7.652, 18.554], [7.089, 0.961, 23.362], [7.087, 10.204, 21.78], [4.958, 3.455, 17.634], [1.835, 10.164, 23.734], [5.313, 7.615, 17.931], [7.084, 7.678, 21.963], [7.208, 1.553, 18.626], [1.88, 3.882, 20.157], [1.901, 0.769, 19.354], [10.16, 0.666, 16.035], [3.628, 4.464, 19.241], [0.292, 10.147, 19.609], [0.945, 5.327, 16.757], [3.575, 4.954, 21.77], [8.138, 5.484, 15.817], [8.84, 3.542, 22.255], [8.833, 4.917, 23.722], [6.746, 6.716, 19.051], [1.151, 7.334, 16.091], [8.842, 10.165, 23.732], [5.337, 10.165, 23.735], [5.334, 8.795, 22.262], [3.375, 10.013, 19.63], [3.584, 10.203, 21.778], [10.48, 3.896, 17.954], [0.089, 2.427, 21.973], [3.58, 6.206, 23.356], [1.837, 3.545, 22.259], [0.161, 4.936, 19.691], [0.088, 10.205, 21.774], [0.083, 7.679, 21.966], [5.34, 2.107, 23.781], [1.829, 7.358, 23.785], [7.677, 4.383, 17.637], [5.241, 9.234, 16.134], [7.303, 9.925, 14.093], [3.588, 0.958, 23.362], [7.042, 9.073, 18.13], [8.799, 3.571, 20.047], [9.956, 4.694, 15.436], [1.839, 2.107, 23.789], [5.335, 7.355, 23.784], [6.825, 7.09, 16.45], [0.971, 2.02, 15.324], [7.082, 6.208, 23.351], [5.435, 3.875, 20.122], [7.079, 4.953, 21.766], [6.876, 10.268, 19.638], [8.835, 8.795, 22.258], [0.089, 0.956, 23.362], [9.54, 0.858, 14.012], [5.3, 9.081, 20.119], [8.895, 2.69, 18.058], [7.091, 2.428, 21.968], [8.83, 7.357, 23.782], [10.419, 8.617, 18.258], [8.977, 6.171, 19.823], [1.833, 8.795, 22.259], [3.582, 7.678, 21.972], [3.526, 8.782, 18.0], [8.738, 2.189, 16.13], [1.833, 4.915, 23.732], [8.838, 2.108, 23.788], [8.732, 9.267, 20.077], [0.083, 6.209, 23.355], [4.108, 4.534, 15.885], [9.926, 0.902, 18.144], [9.423, 9.233, 15.923], [9.368, 6.619, 16.996], [1.97, 5.646, 12.972], [3.226, 9.867, 14.078], [4.004, 2.221, 15.434], [1.113, 6.156, 18.594], [4.837, 0.716, 18.698], [9.017, 7.263, 12.238], [6.028, 4.534, 14.996], [2.259, 9.232, 11.692], [9.563, 9.15, 12.713], [4.258, 6.224, 18.935], [3.114, 8.502, 15.958], [1.266, 9.818, 16.43], [7.392, 2.475, 9.828], [3.093, 7.399, 13.419], [1.814, 3.627, 10.272], [6.368, 8.173, 14.684], [5.608, 1.662, 17.118], [9.778, 3.021, 14.207], [2.749, 1.625, 13.976]]}, "run_times": ["melt and quench of 2 cells with the learned potential PET-MAD, 64 runs (167 atoms): 2,156 to 4,934 s each on 4 vCPUs (AMD EPYC, Intel Xeon).", "r²SCAN relaxation, 125 runs (167 atoms): 555 to 2,486 s each on 16 vCPUs (AMD EPYC, Intel Xeon).", "HSE06 single point, 4 runs (167 atoms): 668 to 1,699 s each on 16 vCPUs (AMD EPYC, Intel Xeon)."]}